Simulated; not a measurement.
{"material": "amorphous SiO₂/largely crystalline HfO₂ with an oxide layer of 75% Ge and 25% Ti", "family": "dipole layers between amorphous silica and largely crystalline hafnia", "design": {"dopant": "Ge", "codopant": "Ti", "share": 25}, "added_cations_1e14_per_cm2": {"Ge": 5.44, "Ti": 1.81}, "method": "Learned potentials made this structure. NEP89 quenched the two films, and PET-MAD relaxed them, and then, with every mass set to 25 u, melted the middle of the stack at 5000 K, held it at 3200 K for 4.5 ps, cooled it to 1400 K in 9 ps and then to 100 K, and relaxed it. r²SCAN at 500 eV (PAW, Γ point, dipole correction) then relaxed it for up to 12 steps, towards 0.12 eV/Å. Atoms tagged 0 stayed where the potentials put them, and those tagged 2 moved as one body. The undoped stacks' and crystalline oxides' values were calculated beforehand in the DFT code, with the same PAW files. A threshold shift is the vacuum step of a blank, which is the same stack with a layer of HfO₂, less this stack's.", "check_against_measurements": "This method missed its check: for six elements, differences between mean shifts were 0.32 V off, where 0.25 was allowed and predicting no change gives 0.44. That supports a large change's direction, and not its size. The other quantities are unchecked. No measured shift was compared for Ge. Measured with Ti alone, in other stacks: about +0.25 V for 1 nm of its oxide (Maeng et al., Applied Physics Letters 96, 082905, 2010).", "limits": "There is no silicon channel, gate metal or fixed charge, and the layer was put at the interface by hand. The potentials have no explicit long-range electrostatics. PET-MAD's energies favour large dipoles more than r²SCAN's do, so it probably exaggerates differences between layers. The slab's free faces can set its gap. The melt's height is fixed by an assumed volume for each oxide, which the added thickness mostly repeats.", "note": "This is one small glass. Its step scatters from glass to glass by 0.6 to 1.2 V, depending on the layer, so only the mean of many is a prediction. A state's shares are as the DFT code divides it among the atoms, and another division would give other shares.", "zero_of_the_shifts": "The blank only adds HfO₂ to HfO₂, which should shift nothing, yet its vacuum step lies 0.26 ± 0.05 V from that of the stack with no layer, for an unknown cause. So the zero of these shifts is unsure by about that much, and those from the blank were mostly more negative than the measured ones. This layer's mean shift is negative from the blank and positive from the stack with no layer, so the calculation doesn't show which way it moves a threshold.", "threshold_shift_of_all_cells_V": {"mean": -0.03, "standard_error": 0.064, "cells": 124, "mean_from_the_stack_with_no_layer": 0.237}, "r2SCAN": {"vacuum_step_hafnia_less_silica_eV": -2.485, "slab_gap_eV": 0.671, "highest_filled_state_shares": {"Si": 0.07, "O": 0.93, "Hf": 0.0, "Ge": 0.0, "Ti": 0.0}, "lowest_empty_state_shares": {"Si": 0.0, "O": 0.2, "Hf": 0.02, "Ge": 0.01, "Ti": 0.76}, "threshold_shift_V": 0.633, "largest_force_left_eV_per_angstrom": 0.093, "dopants": {"Ge": {"effective_coordination_number": 4.18, "oxygen_bond_angstrom": 1.779, "share_of_its_oxygens_on_Si": 0.39, "share_of_its_oxygens_on_Hf": 0.61}, "Ti": {"effective_coordination_number": 4.11, "oxygen_bond_angstrom": 1.836, "share_of_its_oxygens_on_Si": 0.25, "share_of_its_oxygens_on_Hf": 0.5}}, "Si_O_Si_bridges": 41, "oxygens_on_one_Si": 14, "O_O_bonds": 0}, "structure_from_the_learned_potentials": {"cell_angstrom": [10.5, 10.5, 29.0], "elements": "Si Si Si O O O O O Si O O O O O O O O O Si O Si O O O Si O O O O O Si O Si O O Si Si O Si Si Si O O O Si O O O Si O O Si O Si Si O O O O O O O O Si O O O Si Si O Si Si Hf O O Hf Hf O Hf O O O O O O Hf O Hf O Hf Hf O O Hf Hf O O O O Hf O O Hf O O O O Hf Hf Hf O Hf O O O O O Hf O O O O O Hf O Hf Hf O Hf O O O Hf O Hf O O O O O Hf O O O O O O O O O O Ge O O O Ge Ti O O O Ge Ge Ti O O Ge Ge O", "tags": "101000110010010110110100101010110101100011110110011011010001100101011000122122212221121222221212122211121121112211112121112121221111222221211121111111111111111111111111", "positions_angstrom": [[4.34, 7.854, 12.278], [5.356, 6.507, 5.831], [5.591, 1.512, 9.089], [4.18, 5.397, 5.67], [1.628, 4.806, 5.598], [1.114, 8.47, 7.765], [5.059, 2.026, 10.515], [6.739, 5.453, 10.077], [8.049, 5.33, 6.043], [6.78, 2.412, 8.496], [7.489, 2.068, 11.568], [6.089, 2.103, 5.979], [2.906, 4.525, 7.894], [1.209, 1.195, 10.793], [0.042, 10.028, 5.966], [7.842, 1.59, 15.823], [5.163, 6.536, 12.017], [6.75, 5.894, 5.238], [2.99, 5.561, 9.13], [5.4, 9.193, 12.099], [1.043, 8.726, 6.173], [5.591, 8.02, 9.737], [2.514, 9.02, 5.614], [9.442, 9.755, 8.299], [0.337, 1.783, 9.502], [4.476, 9.098, 7.517], [1.431, 9.86, 12.657], [7.927, 3.803, 6.551], [7.866, 9.887, 11.241], [8.487, 1.21, 6.748], [0.395, 4.679, 10.26], [9.673, 0.78, 12.424], [0.017, 8.71, 8.923], [0.403, 4.666, 11.879], [3.513, 2.834, 5.957], [0.8, 0.832, 12.336], [8.559, 0.913, 11.257], [0.571, 7.324, 5.512], [4.574, 1.642, 6.33], [4.758, 7.742, 8.351], [5.937, 2.474, 11.824], [9.303, 1.413, 9.915], [5.637, 4.01, 12.095], [3.059, 8.207, 11.365], [0.358, 5.767, 5.951], [0.81, 3.301, 9.562], [0.78, 9.074, 10.289], [5.62, 6.753, 7.414], [9.351, 6.058, 8.477], [1.561, 5.742, 9.874], [9.415, 4.995, 9.693], [4.083, 9.208, 5.936], [4.078, 5.053, 10.19], [0.992, 5.788, 12.892], [9.804, 0.37, 7.17], [9.586, 7.451, 9.244], [4.896, 7.964, 5.212], [0.142, 5.61, 7.572], [4.504, 1.344, 7.935], [6.2, 0.035, 9.302], [2.605, 5.565, 13.157], [0.369, 1.413, 7.875], [4.37, 0.25, 5.512], [5.505, 5.261, 10.999], [9.456, 5.36, 5.216], [0.765, 7.3, 12.31], [3.315, 7.041, 8.517], [1.493, 8.574, 11.65], [8.395, 3.042, 16.189], [8.207, 6.273, 7.363], [3.06, 4.377, 6.271], [7.349, 2.369, 6.96], [6.268, 7.567, 18.319], [9.758, 5.203, 23.732], [6.261, 8.01, 23.787], [7.937, 10.153, 19.642], [1.011, 9.161, 23.356], [9.76, 10.453, 23.733], [8.008, 3.91, 23.361], [7.266, 9.224, 17.493], [1.01, 7.691, 21.966], [1.008, 5.167, 21.774], [2.758, 5.203, 23.728], [6.333, 3.818, 19.626], [4.545, 6.042, 18.09], [2.76, 1.327, 22.258], [3.053, 8.788, 19.483], [8.012, 9.16, 23.361], [6.256, 2.76, 23.788], [6.259, 1.324, 22.263], [1.009, 3.911, 23.356], [8.007, 2.44, 21.974], [7.372, 9.801, 14.407], [2.76, 6.577, 22.258], [7.827, 5.116, 19.435], [4.518, 10.416, 21.775], [6.164, 8.941, 19.8], [2.76, 8.013, 23.783], [4.515, 5.167, 21.776], [4.51, 3.911, 23.358], [10.358, 0.502, 15.587], [0.748, 2.887, 18.626], [1.172, 9.622, 19.86], [8.01, 7.69, 21.972], [8.818, 0.655, 18.0], [2.239, 0.73, 16.08], [8.009, 5.164, 21.778], [0.748, 5.03, 16.104], [8.331, 10.23, 16.146], [2.776, 2.214, 18.145], [4.512, 7.691, 21.97], [9.757, 1.325, 22.261], [0.988, 0.304, 18.253], [9.958, 3.222, 15.626], [9.442, 1.444, 20.219], [6.975, 5.738, 17.622], [8.009, 10.415, 21.778], [4.592, 10.274, 19.736], [6.259, 5.201, 23.735], [9.804, 6.094, 16.93], [6.214, 6.334, 20.105], [0.834, 7.78, 18.759], [1.008, 10.416, 21.774], [5.599, 4.639, 16.622], [9.763, 8.012, 23.784], [2.785, 7.184, 18.084], [4.513, 9.161, 23.359], [1.007, 2.44, 21.967], [1.234, 4.692, 19.74], [2.949, 3.496, 19.761], [6.27, 0.934, 20.11], [9.804, 5.18, 19.858], [6.261, 6.574, 22.262], [4.51, 2.442, 21.968], [9.759, 6.576, 22.26], [6.26, 10.451, 23.737], [2.761, 10.454, 23.726], [4.356, 3.402, 17.64], [2.758, 2.763, 23.782], [2.771, 6.158, 20.097], [4.6, 4.727, 19.701], [2.789, 0.907, 20.07], [9.76, 2.762, 23.785], [8.354, 7.306, 18.954], [4.706, 10.276, 15.046], [1.671, 5.404, 17.954], [3.937, 7.888, 13.86], [7.225, 4.002, 15.708], [0.272, 5.618, 14.299], [4.166, 0.626, 17.878], [9.712, 9.307, 19.985], [3.46, 6.297, 14.506], [4.597, 8.441, 17.338], [2.425, 6.356, 15.91], [9.919, 8.867, 16.755], [0.903, 9.998, 16.671], [3.809, 9.905, 16.531], [2.21, 8.806, 16.657], [8.626, 3.315, 17.875], [5.557, 1.483, 13.066], [6.363, 9.355, 10.515], [9.784, 7.478, 17.964], [5.847, 10.329, 13.704], [4.867, 5.473, 15.049], [1.285, 1.867, 13.517], [0.986, 1.956, 15.244], [9.687, 2.065, 18.646], [1.885, 3.193, 16.164]]}, "structure_after_r2SCAN": {"cell_angstrom": [10.5, 10.5, 29.0], "elements": "Si Si Si O O O O O Si O O O O O O O O O Si O Si O O O Si O O O O O Si O Si O O Si Si O Si Si Si O O O Si O O O Si O O Si O Si Si O O O O O O O O Si O O O Si Si O Si Si Hf O O Hf Hf O Hf O O O O O O Hf O Hf O Hf Hf O O Hf Hf O O O O Hf O O Hf O O O O Hf Hf Hf O Hf O O O O O Hf O O O O O Hf O Hf Hf O Hf O O O Hf O Hf O O O O O Hf O O O O O O O O O O Ge O O O Ge Ti O O O Ge Ge Ti O O Ge Ge O", "tags": "101000110010010110110100101010110101100011110110011011010001100101011000122122212221121222221212122211121121112211112121112121221111222221211121111111111111111111111111", "positions_angstrom": [[4.261, 7.868, 12.311], [5.356, 6.507, 5.831], [5.578, 1.529, 9.094], [4.18, 5.397, 5.67], [1.628, 4.806, 5.598], [1.114, 8.47, 7.765], [5.013, 2.076, 10.495], [6.805, 5.638, 10.205], [8.049, 5.33, 6.043], [6.78, 2.412, 8.496], [7.417, 2.01, 11.569], [6.089, 2.103, 5.979], [2.906, 4.525, 7.894], [1.16, 1.175, 10.797], [0.042, 10.028, 5.966], [7.601, 1.548, 15.782], [5.066, 6.54, 12.097], [6.75, 5.894, 5.238], [3.016, 5.557, 9.134], [5.31, 9.213, 12.121], [1.043, 8.726, 6.173], [5.506, 8.037, 9.77], [2.514, 9.02, 5.614], [9.442, 9.755, 8.299], [0.304, 1.776, 9.499], [4.476, 9.098, 7.517], [1.353, 9.854, 12.683], [7.927, 3.803, 6.551], [7.842, 9.843, 11.223], [8.487, 1.21, 6.748], [0.395, 4.667, 10.237], [9.6, 0.751, 12.412], [0.017, 8.71, 8.923], [0.34, 4.653, 11.856], [3.513, 2.834, 5.957], [0.72, 0.815, 12.323], [8.5, 0.88, 11.233], [0.571, 7.324, 5.512], [4.574, 1.642, 6.33], [4.758, 7.742, 8.351], [5.885, 2.5, 11.81], [9.265, 1.413, 9.911], [5.646, 4.04, 12.09], [2.985, 8.207, 11.394], [0.358, 5.767, 5.951], [0.811, 3.279, 9.568], [0.744, 9.082, 10.303], [5.62, 6.753, 7.414], [9.351, 6.058, 8.477], [1.586, 5.714, 9.895], [9.42, 4.971, 9.664], [4.083, 9.208, 5.936], [4.135, 5.079, 10.172], [0.878, 5.776, 12.877], [9.804, 0.37, 7.17], [9.601, 7.444, 9.246], [4.896, 7.964, 5.212], [0.142, 5.61, 7.572], [4.504, 1.344, 7.935], [6.176, 0.06, 9.36], [2.482, 5.546, 13.17], [0.369, 1.413, 7.875], [4.37, 0.25, 5.512], [5.542, 5.332, 11.022], [9.456, 5.36, 5.216], [0.68, 7.302, 12.33], [3.315, 7.041, 8.517], [1.422, 8.57, 11.671], [8.173, 2.996, 16.14], [8.207, 6.273, 7.363], [3.06, 4.377, 6.271], [7.349, 2.369, 6.96], [6.004, 7.536, 18.267], [9.485, 5.1, 23.704], [5.988, 7.907, 23.76], [7.675, 10.09, 19.593], [0.739, 9.058, 23.329], [9.487, 10.35, 23.706], [7.736, 3.808, 23.334], [7.001, 9.193, 17.461], [0.737, 7.588, 21.938], [0.735, 5.064, 21.746], [2.486, 5.1, 23.7], [6.074, 3.78, 19.5], [4.302, 5.988, 18.064], [2.487, 1.225, 22.23], [2.804, 8.721, 19.46], [7.739, 9.057, 23.333], [5.984, 2.658, 23.761], [5.986, 1.221, 22.235], [0.736, 3.808, 23.328], [7.734, 2.337, 21.947], [7.215, 9.77, 14.336], [2.488, 6.474, 22.23], [7.57, 5.095, 19.383], [4.245, 10.314, 21.748], [5.889, 8.876, 19.764], [2.488, 7.91, 23.756], [4.242, 5.065, 21.748], [4.237, 3.808, 23.331], [10.106, 0.452, 15.542], [0.475, 2.841, 18.625], [0.931, 9.594, 19.801], [7.738, 7.587, 21.944], [8.557, 0.606, 17.966], [1.998, 0.625, 15.968], [7.736, 5.061, 21.75], [0.531, 4.984, 16.075], [8.088, 10.186, 16.108], [2.516, 2.193, 18.069], [4.24, 7.589, 21.942], [9.485, 1.222, 22.233], [0.749, 0.262, 18.178], [9.734, 3.166, 15.574], [9.176, 1.393, 20.193], [6.742, 5.723, 17.574], [7.736, 10.312, 21.751], [4.318, 10.213, 19.702], [5.986, 5.098, 23.707], [9.6, 6.051, 16.904], [5.955, 6.268, 20.078], [0.596, 7.732, 18.729], [0.735, 10.314, 21.746], [5.387, 4.583, 16.602], [9.49, 7.91, 23.756], [2.542, 7.132, 18.036], [4.241, 9.058, 23.331], [0.735, 2.337, 21.939], [0.969, 4.639, 19.704], [2.691, 3.426, 19.714], [5.999, 0.862, 20.083], [9.547, 5.185, 19.845], [5.988, 6.472, 22.234], [4.238, 2.339, 21.941], [9.486, 6.473, 22.232], [5.987, 10.348, 23.709], [2.488, 10.351, 23.699], [4.092, 3.354, 17.576], [2.485, 2.66, 23.754], [2.509, 6.08, 20.078], [4.336, 4.671, 19.664], [2.499, 0.804, 20.073], [9.487, 2.66, 23.758], [8.095, 7.27, 18.916], [4.595, 10.338, 15.104], [1.44, 5.342, 17.927], [3.799, 7.917, 13.894], [7.015, 3.973, 15.674], [0.125, 5.578, 14.271], [3.858, 0.575, 17.855], [9.462, 9.275, 19.912], [3.304, 6.314, 14.502], [4.334, 8.4, 17.298], [2.241, 6.294, 15.897], [9.663, 8.82, 16.729], [0.658, 9.927, 16.605], [3.564, 9.878, 16.467], [1.966, 8.739, 16.624], [8.392, 3.27, 17.826], [5.45, 1.524, 13.058], [6.318, 9.341, 10.537], [9.539, 7.44, 17.939], [5.691, 10.371, 13.7], [4.71, 5.504, 15.066], [1.153, 1.873, 13.509], [0.75, 1.887, 15.207], [9.423, 2.007, 18.614], [1.631, 3.094, 16.2]]}, "run_times": ["melt and quench of 2 cells with the learned potential PET-MAD, 64 runs (168 atoms): 2,478 to 6,967 s each on 4 vCPUs (AMD EPYC, Intel Xeon).", "r²SCAN relaxation, 127 runs (168 atoms): 91 to 1,007 s each on 16 vCPUs (AMD EPYC, Intel Xeon).", "HSE06 single point, 4 runs (168 atoms): 656 to 1,028 s each on 16 vCPUs (AMD EPYC, Intel Xeon)."]}